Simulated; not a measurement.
{"formula": "RbAg2F7", "space_group": "C2/c", "property": "band gap", "method": {"name": "HSE06, without phonons or spin–orbit coupling, but for the values that name the coupling", "program": "dft", "known_error": "In our one test on a compound with trivalent Cu, Ag or Au, the mixed-valent AgO, HSE06's gap was a few tenths of an eV narrower than the measured one, though it often overstates other metals' gaps between d levels."}, "notes": ["If this gap lies between the filled and the empty d levels of Ag, excitations within that shell can absorb light far below it.", "HSE06's band edges were sought on its k-mesh, at points where the ground state's bands lie at or near their edges, and where its own levels pointed to a narrower gap. So a place that symmetry doesn't fix is usually taken from those bands, and is only rough.", "Coordinates of k are in the reciprocal axes of the conventional cell."], "structure": {"cell": {"a": 10.968, "b": 10.401, "c": 6.689, "beta": 120.04}, "sites": [["Rb", "4e", 0, 0.1893, 0.25], ["Ag", "8f", 0.1873, 0.3983, 0.8609], ["F", "4e", 0, 0.6856, 0.25], ["F", "8f", 0.1314, 0.0306, 0.0374], ["F", "8f", 0.1304, 0.4505, 0.4559], ["F", "8f", 0.245, 0.2433, 0.7737]], "relaxed_in": "r²SCAN", "starting_structure": "a guess, made by putting other elements into another crystal's structure, and relaxing or resizing it with learned potentials"}, "values": {"band_gap_eV": 2.97, "gap_type": "indirect", "valence_top_at": "Γ", "conduction_bottom_at": "zone-boundary point k = (0.5, 0.5, 0)", "least_direct_gap_eV": 3.04, "least_direct_gap_at": "near k = (0.42, 0, −0.03)", "band_gap_with_spin_orbit_eV": 2.96}, "ground_state": {"method": "r²SCAN", "program": "dft", "energy_above_hull_meV_per_atom": 0, "band_gap_eV": 1.41, "magnetic_order": "none"}, "notes_on_the_results": {"notes": ["The gap with spin–orbit coupling is HSE06's, less the 0.01 eV that the coupling takes from the gap in r²SCAN on this structure.", "In hindsight, the test on AgO probably shows no error of HSE06's."]}, "run_times": {"this_property": ["HSE06 single point with band energies (20 atoms, 48 k-points, bands at 7 k-points): 56 s on 16 vCPUs (Intel Xeon).", "r²SCAN+SOC single point with band energies (20 atoms, 36 k-points, with a search for the band edges over many further k-points): 29 s on 16 vCPUs (Intel Xeon).", "Together these used 23 vCPU-minutes.", "Of these, the runs added for a study of the band edges with spin–orbit coupling (methods run: r²SCAN+SOC) used 7.7 vCPU-minutes.", "A calculation may also rest on runs that weren't added for it."]}}